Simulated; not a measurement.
{"formula": "Cs2Al2Si3O10", "space_group": "Fdd2", "property": "infrared spectrum", "method": {"name": "r²SCAN, from the harmonic vibrations at Γ and the Born charges", "program": "dft", "known_error": "In our tests of r²SCAN on 200 measured infrared and Raman lines of 41 crystals, half of the frequencies were within 1.6% and nine in ten within 7%, soft ones worst, but no intensity was compared with a measurement."}, "notes": ["By symmetry, the optical modes are 25A2, seen in Raman spectra alone; and 24A1 + 25B1 + 25B2, seen in both Raman and infrared spectra.", "Only a few kinds of bond are examined in naming a mode's motion, so it may also stretch others.", "The lines are at their harmonic, transverse frequencies. Stability away from Γ wasn't calculated. Intensities are areas, averaged over directions and for a mole of the formula as it's written. A relative one has the largest as 100, and is null where symmetry forbids the line. Brackets give the direction of the field that is absorbed. Only the main shares of the kinetic energy are given.", "The remaining notes are on the crystal's structure and ground state.", "The gap in r²SCAN is typically 20 to 30% too narrow, by our tests."], "caution": "Some of these results are doubtful; see the notes after them.", "values": {"infrared_active_lines": 74, "strongest_line_cm-1": 962, "its_intensity_km_per_mol": 1262, "total_intensity_km_per_mol": 10407, "highest_polar_longitudinal_frequency_cm-1": 1128, "lines": [{"frequency_cm-1": 36, "symmetry": "A1 (∥ c)", "relative_intensity": 0, "raman_active": true, "kinetic_energy": "Cs 95%"}, {"frequency_cm-1": 40, "symmetry": "A2", "relative_intensity": null, "raman_active": true, "kinetic_energy": "Cs 98%"}, {"frequency_cm-1": 41, "symmetry": "B1 (∥ a)", "relative_intensity": 1, "raman_active": true, "kinetic_energy": "Cs 83%"}, {"frequency_cm-1": 42, "symmetry": "B2 (∥ b)", "relative_intensity": 0, "raman_active": true, "kinetic_energy": "Cs 91%"}, {"frequency_cm-1": 52, "symmetry": "B1 (∥ a)", "relative_intensity": 3, "raman_active": true, "kinetic_energy": "Cs 66%, O 21%"}, {"frequency_cm-1": 55, "symmetry": "B2 (∥ b)", "relative_intensity": 3, "raman_active": true, "kinetic_energy": "Cs 64%, O 22%"}, {"frequency_cm-1": 55, "symmetry": "A1 (∥ c)", "relative_intensity": 0, "raman_active": true, "kinetic_energy": "Cs 96%"}, {"frequency_cm-1": 56, "symmetry": "A2", "relative_intensity": null, "raman_active": true, "kinetic_energy": "Cs 93%"}, {"frequency_cm-1": 61, "symmetry": "A2", "relative_intensity": null, "raman_active": true, "kinetic_energy": "Cs 85%"}, {"frequency_cm-1": 69, "symmetry": "B1 (∥ a)", "relative_intensity": 0, "raman_active": true, "kinetic_energy": "Cs 91%"}, {"frequency_cm-1": 69, "symmetry": "B2 (∥ b)", "relative_intensity": 0, "raman_active": true, "kinetic_energy": "Cs 85%"}, {"frequency_cm-1": 80, "symmetry": "A2", "relative_intensity": null, "raman_active": true, "kinetic_energy": "O 77%, Cs 19%"}, {"frequency_cm-1": 80, "symmetry": "A1 (∥ c)", "relative_intensity": 4, "raman_active": true, "kinetic_energy": "Cs 53%, O 29%"}, {"frequency_cm-1": 88, "symmetry": "A1 (∥ c)", "relative_intensity": 0, "raman_active": true, "kinetic_energy": "O 75%"}, {"frequency_cm-1": 101, "symmetry": "A2", "relative_intensity": null, "raman_active": true, "kinetic_energy": "O 55%, Si 27%"}, {"frequency_cm-1": 114, "symmetry": "B1 (∥ a)", "relative_intensity": 0, "raman_active": true, "kinetic_energy": "O 79%"}, {"frequency_cm-1": 115, "symmetry": "B2 (∥ b)", "relative_intensity": 0, "raman_active": true, "kinetic_energy": "O 78%"}, {"frequency_cm-1": 123, "symmetry": "A1 (∥ c)", "relative_intensity": 0, "raman_active": true, "kinetic_energy": "O 78%"}, {"frequency_cm-1": 124, "symmetry": "B2 (∥ b)", "relative_intensity": 0, "raman_active": true, "kinetic_energy": "O 77%, Si 15%"}, {"frequency_cm-1": 130, "symmetry": "B2 (∥ b)", "relative_intensity": 0, "raman_active": true, "kinetic_energy": "O 68%, Si 24%"}, {"frequency_cm-1": 131, "symmetry": "A2", "relative_intensity": null, "raman_active": true, "kinetic_energy": "O 79%"}, {"frequency_cm-1": 131, "symmetry": "B1 (∥ a)", "relative_intensity": 0, "raman_active": true, "kinetic_energy": "O 80%"}, {"frequency_cm-1": 150, "symmetry": "B1 (∥ a)", "relative_intensity": 0, "raman_active": true, "kinetic_energy": "O 69%, Si 17%"}, {"frequency_cm-1": 166, "symmetry": "A1 (∥ c)", "relative_intensity": 0, "raman_active": true, "kinetic_energy": "O 75%"}, {"frequency_cm-1": 196, "symmetry": "A2", "relative_intensity": null, "raman_active": true, "kinetic_energy": "O 61%, Al 25%"}, {"frequency_cm-1": 201, "symmetry": "B2 (∥ b)", "relative_intensity": 0, "raman_active": true, "kinetic_energy": "O 60%, Al 22%, Si 17%"}, {"frequency_cm-1": 202, "symmetry": "B1 (∥ a)", "relative_intensity": 0, "raman_active": true, "kinetic_energy": "O 62%, Si 33%"}, {"frequency_cm-1": 213, "symmetry": "A1 (∥ c)", "relative_intensity": 0, "raman_active": true, "kinetic_energy": "O 61%, Al 20%, Si 18%"}, {"frequency_cm-1": 243, "symmetry": "B2 (∥ b)", "relative_intensity": 0, "raman_active": true, "kinetic_energy": "O 86%"}, {"frequency_cm-1": 253, "symmetry": "B1 (∥ a)", "relative_intensity": 0, "raman_active": true, "kinetic_energy": "O 91%"}, {"frequency_cm-1": 258, "symmetry": "A2", "relative_intensity": null, "raman_active": true, "kinetic_energy": "O 87%"}, {"frequency_cm-1": 266, "symmetry": "B1 (∥ a)", "relative_intensity": 2, "raman_active": true, "kinetic_energy": "O 55%, Al 24%, Si 21%"}, {"frequency_cm-1": 268, "symmetry": "A1 (∥ c)", "relative_intensity": 0, "raman_active": true, "kinetic_energy": "O 72%"}, {"frequency_cm-1": 272, "symmetry": "B2 (∥ b)", "relative_intensity": 5, "raman_active": true, "kinetic_energy": "O 56%, Si 28%, Al 16%"}, {"frequency_cm-1": 291, "symmetry": "B1 (∥ a)", "relative_intensity": 0, "raman_active": true, "kinetic_energy": "O 79%"}, {"frequency_cm-1": 294, "symmetry": "B2 (∥ b)", "relative_intensity": 5, "raman_active": true, "kinetic_energy": "O 87%"}, {"frequency_cm-1": 298, "symmetry": "A1 (∥ c)", "relative_intensity": 0, "raman_active": true, "kinetic_energy": "O 89%"}, {"frequency_cm-1": 300, "symmetry": "A2", "relative_intensity": null, "raman_active": true, "kinetic_energy": "O 71%, Si 18%"}, {"frequency_cm-1": 320, "symmetry": "A2", "relative_intensity": null, "raman_active": true, "kinetic_energy": "O 65%, Al 25%"}, {"frequency_cm-1": 323, "symmetry": "B2 (∥ b)", "relative_intensity": 6, "raman_active": true, "kinetic_energy": "O 67%, Al 24%"}, {"frequency_cm-1": 325, "symmetry": "B1 (∥ a)", "relative_intensity": 0, "raman_active": true, "kinetic_energy": "O 77%"}, {"frequency_cm-1": 334, "symmetry": "A2", "relative_intensity": null, "raman_active": true, "kinetic_energy": "O 79%"}, {"frequency_cm-1": 335, "symmetry": "B2 (∥ b)", "relative_intensity": 0, "raman_active": true, "kinetic_energy": "O 83%"}, {"frequency_cm-1": 350, "symmetry": "A1 (∥ c)", "relative_intensity": 5, "raman_active": true, "kinetic_energy": "O 78%, Al 17%"}, {"frequency_cm-1": 364, "symmetry": "A1 (∥ c)", "relative_intensity": 4, "raman_active": true, "kinetic_energy": "O 81%"}, {"frequency_cm-1": 368, "symmetry": "B1 (∥ a)", "relative_intensity": 19, "raman_active": true, "kinetic_energy": "Al 46%, O 44%"}, {"frequency_cm-1": 375, "symmetry": "A2", "relative_intensity": null, "raman_active": true, "kinetic_energy": "O 80%"}, {"frequency_cm-1": 392, "symmetry": "B1 (∥ a)", "relative_intensity": 0, "raman_active": true, "kinetic_energy": "O 90%"}, {"frequency_cm-1": 402, "symmetry": "B2 (∥ b)", "relative_intensity": 16, "raman_active": true, "kinetic_energy": "O 56%, Si 28%, Al 15%"}, {"frequency_cm-1": 403, "symmetry": "A2", "relative_intensity": null, "raman_active": true, "kinetic_energy": "O 66%, Si 23%"}, {"frequency_cm-1": 411, "symmetry": "A1 (∥ c)", "relative_intensity": 42, "raman_active": true, "kinetic_energy": "O 72%, Si 24%"}, {"frequency_cm-1": 415, "symmetry": "B2 (∥ b)", "relative_intensity": 1, "raman_active": true, "kinetic_energy": "O 83%, Al 15%"}, {"frequency_cm-1": 420, "symmetry": "A2", "relative_intensity": null, "raman_active": true, "kinetic_energy": "O 50%, Al 27%, Si 23%"}, {"frequency_cm-1": 428, "symmetry": "B1 (∥ a)", "relative_intensity": 4, "raman_active": true, "kinetic_energy": "O 66%, Si 17%, Al 17%"}, {"frequency_cm-1": 436, "symmetry": "A1 (∥ c)", "relative_intensity": 0, "raman_active": true, "kinetic_energy": "O 57%, Al 29%"}, {"frequency_cm-1": 441, "symmetry": "B1 (∥ a)", "relative_intensity": 0, "raman_active": true, "kinetic_energy": "O 77%, Si 21%"}, {"frequency_cm-1": 452, "symmetry": "B2 (∥ b)", "relative_intensity": 0, "raman_active": true, "kinetic_energy": "O 67%, Si 32%"}, {"frequency_cm-1": 482, "symmetry": "A2", "relative_intensity": null, "raman_active": true, "kinetic_energy": "O 87%"}, {"frequency_cm-1": 487, "symmetry": "A1 (∥ c)", "relative_intensity": 13, "raman_active": true, "kinetic_energy": "O 90%"}, {"frequency_cm-1": 526, "symmetry": "A1 (∥ c)", "relative_intensity": 0, "raman_active": true, "kinetic_energy": "O 96%"}, {"frequency_cm-1": 529, "symmetry": "A2", "relative_intensity": null, "raman_active": true, "kinetic_energy": "O 92%"}, {"frequency_cm-1": 565, "symmetry": "B1 (∥ a)", "relative_intensity": 7, "raman_active": true, "kinetic_energy": "O 64%, Si 25%"}, {"frequency_cm-1": 585, "symmetry": "A2", "relative_intensity": null, "raman_active": true, "kinetic_energy": "O 52%, Al 25%, Si 23%"}, {"frequency_cm-1": 595, "symmetry": "B2 (∥ b)", "relative_intensity": 1, "raman_active": true, "kinetic_energy": "O 62%, Al 23%, Si 15%"}, {"frequency_cm-1": 602, "symmetry": "A1 (∥ c)", "relative_intensity": 5, "raman_active": true, "kinetic_energy": "Al 46%, O 39%"}, {"frequency_cm-1": 616, "symmetry": "B1 (∥ a)", "relative_intensity": 48, "raman_active": true, "kinetic_energy": "O 42%, Al 35%, Si 23%"}, {"frequency_cm-1": 635, "symmetry": "B2 (∥ b)", "relative_intensity": 24, "raman_active": true, "kinetic_energy": "O 53%, Si 32%"}, {"frequency_cm-1": 635, "symmetry": "A2", "relative_intensity": null, "raman_active": true, "kinetic_energy": "O 42%, Al 35%, Si 23%"}, {"frequency_cm-1": 663, "symmetry": "A1 (∥ c)", "relative_intensity": 24, "raman_active": true, "kinetic_energy": "Si 61%, O 31%"}, {"frequency_cm-1": 681, "symmetry": "B2 (∥ b)", "relative_intensity": 15, "raman_active": true, "kinetic_energy": "Al 52%, O 27%, Si 21%"}, {"frequency_cm-1": 693, "symmetry": "A1 (∥ c)", "relative_intensity": 8, "raman_active": true, "kinetic_energy": "Al 49%, O 29%, Si 22%"}, {"frequency_cm-1": 703, "symmetry": "B1 (∥ a)", "relative_intensity": 1, "raman_active": true, "kinetic_energy": "Al 41%, O 33%, Si 26%"}, {"frequency_cm-1": 710, "symmetry": "B1 (∥ a)", "relative_intensity": 0, "raman_active": true, "kinetic_energy": "O 35%, Si 35%, Al 29%"}, {"frequency_cm-1": 717, "symmetry": "A2", "relative_intensity": null, "raman_active": true, "kinetic_energy": "Si 48%, Al 33%, O 19%"}, {"frequency_cm-1": 728, "symmetry": "B2 (∥ b)", "relative_intensity": 12, "raman_active": true, "kinetic_energy": "Al 37%, O 36%, Si 27%"}, {"frequency_cm-1": 730, "symmetry": "A1 (∥ c)", "relative_intensity": 3, "raman_active": true, "kinetic_energy": "Al 37%, O 36%, Si 26%"}, {"frequency_cm-1": 743, "symmetry": "B2 (∥ b)", "relative_intensity": 4, "raman_active": true, "kinetic_energy": "Si 66%, O 24%"}, {"frequency_cm-1": 759, "symmetry": "B1 (∥ a)", "relative_intensity": 2, "raman_active": true, "kinetic_energy": "Si 58%, O 30%"}, {"frequency_cm-1": 759, "symmetry": "A2", "relative_intensity": null, "raman_active": true, "kinetic_energy": "O 42%, Al 35%, Si 23%"}, {"frequency_cm-1": 962, "symmetry": "A1 (∥ c)", "relative_intensity": 100, "raman_active": true, "kinetic_energy": "O 80%, Si 16%", "motion": "stretches Si–O"}, {"frequency_cm-1": 965, "symmetry": "B1 (∥ a)", "relative_intensity": 55, "raman_active": true, "kinetic_energy": "O 76%, Si 20%", "motion": "stretches Si–O"}, {"frequency_cm-1": 966, "symmetry": "B2 (∥ b)", "relative_intensity": 30, "raman_active": true, "kinetic_energy": "O 77%, Si 19%", "motion": "stretches Si–O"}, {"frequency_cm-1": 967, "symmetry": "A2", "relative_intensity": null, "raman_active": true, "kinetic_energy": "O 77%, Si 18%", "motion": "stretches Si–O"}, {"frequency_cm-1": 977, "symmetry": "A1 (∥ c)", "relative_intensity": 13, "raman_active": true, "kinetic_energy": "O 64%, Si 35%", "motion": "stretches Si–O"}, {"frequency_cm-1": 978, "symmetry": "B2 (∥ b)", "relative_intensity": 84, "raman_active": true, "kinetic_energy": "O 66%, Si 32%", "motion": "stretches Si–O"}, {"frequency_cm-1": 989, "symmetry": "B1 (∥ a)", "relative_intensity": 55, "raman_active": true, "kinetic_energy": "O 67%, Si 31%", "motion": "stretches Si–O"}, {"frequency_cm-1": 1005, "symmetry": "A1 (∥ c)", "relative_intensity": 65, "raman_active": true, "kinetic_energy": "O 70%, Si 28%", "motion": "stretches Si–O"}, {"frequency_cm-1": 1010, "symmetry": "A2", "relative_intensity": null, "raman_active": true, "kinetic_energy": "O 66%, Si 33%", "motion": "stretches Si–O"}, {"frequency_cm-1": 1013, "symmetry": "B1 (∥ a)", "relative_intensity": 1, "raman_active": true, "kinetic_energy": "O 69%, Si 29%", "motion": "stretches Si–O"}, {"frequency_cm-1": 1018, "symmetry": "B2 (∥ b)", "relative_intensity": 9, "raman_active": true, "kinetic_energy": "O 68%, Si 31%", "motion": "stretches Si–O"}, {"frequency_cm-1": 1026, "symmetry": "A2", "relative_intensity": null, "raman_active": true, "kinetic_energy": "O 74%, Si 20%", "motion": "stretches Si–O"}, {"frequency_cm-1": 1037, "symmetry": "B2 (∥ b)", "relative_intensity": 14, "raman_active": true, "kinetic_energy": "O 81%, Si 16%", "motion": "stretches Si–O"}, {"frequency_cm-1": 1045, "symmetry": "A1 (∥ c)", "relative_intensity": 0, "raman_active": true, "kinetic_energy": "O 79%, Si 20%", "motion": "stretches Si–O"}, {"frequency_cm-1": 1046, "symmetry": "B1 (∥ a)", "relative_intensity": 60, "raman_active": true, "kinetic_energy": "O 83%", "motion": "stretches Si–O"}, {"frequency_cm-1": 1054, "symmetry": "A2", "relative_intensity": null, "raman_active": true, "kinetic_energy": "O 86%", "motion": "stretches Si–O"}, {"frequency_cm-1": 1058, "symmetry": "A1 (∥ c)", "relative_intensity": 11, "raman_active": true, "kinetic_energy": "O 85%", "motion": "stretches Si–O"}, {"frequency_cm-1": 1088, "symmetry": "A2", "relative_intensity": null, "raman_active": true, "kinetic_energy": "O 71%, Si 28%", "motion": "stretches Si–O"}, {"frequency_cm-1": 1100, "symmetry": "B2 (∥ b)", "relative_intensity": 30, "raman_active": true, "kinetic_energy": "O 71%, Si 27%", "motion": "stretches Si–O"}, {"frequency_cm-1": 1101, "symmetry": "B1 (∥ a)", "relative_intensity": 3, "raman_active": true, "kinetic_energy": "O 66%, Si 34%", "motion": "stretches Si–O"}]}, "structure": {"cell": {"a": 17.916, "b": 19.001, "c": 6.565}, "sites": [["Cs", "16b", 0.0447, 0.1932, 0], ["Al", "16b", 0.0442, 0.0892, 0.494], ["Si", "8a", 0, 0, 0.8777], ["Si", "16b", 0.0965, 0.4608, 0.7532], ["O", "16b", 0.0455, 0.0564, 0.7432], ["O", "16b", 0.0471, 0.4132, 0.9041], ["O", "16b", 0.0595, 0.4579, 0.5229], ["O", "16b", 0.0702, 0.1781, 0.4876], ["O", "16b", 0.1027, 0.0414, 0.3305]], "relaxed_in": "r²SCAN", "starting_structure": "a calculated one from the Materials Project"}, "ground_state": {"method": "r²SCAN", "program": "dft", "energy_above_hull_meV_per_atom": 13, "magnetic_order": "none"}, "notes_on_the_results": {"notes": ["The second strongest line, at 978 cm⁻¹, is 84% as strong as the strongest, so a small error could make them change places.", "The Born charges, as means over directions and each element's atoms, are 1.32 for Cs, 2.64 for Al, 3.03 for Si and −1.70 for O. A line's dipole needn't follow from the mean Born charges, since their principal values run from −2.79 to −1.06 for O."]}, "run_times": {"this_property": ["r²SCAN DFPT Γ-point phonons, permittivity and Born charges with their ground state (34 atoms, 24 k-points, further k-points of its own for the field's response): 1.7 min on 16 vCPUs (AMD EPYC)."]}}